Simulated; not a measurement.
{"formula": "La6Ir3Ge", "space_group": "P2_1/m", "property": "electric field gradients and quadrupole couplings", "method": {"name": "r²SCAN", "program": "dft", "known_error": "These runs use's own PAW data, which differ from the ground state's."}, "notes": ["The gradients are for atoms at rest. Vzz is the tensor's principal value of largest size. A coupling is the size of eQVzz/h, for the isotope's tabulated quadrupole moment Q (Stone, IAEA, INDC(NDS)-0833, 2021). A site's number counts its element's sites in the structure's order.", "Spin–orbit coupling is left out, which can move the gradients at and beside Ir. In our tests it moved some heavy elements' by next to nothing, and Bi's in Bi₂Se₃ by over half."], "caution": "Some of these results are doubtful; see the notes after them.", "values": {"sites": {"La1": {"Vzz_1e21_V_per_m2": -4.08, "asymmetry": 0.03, "isotope": "139La", "quadrupole_coupling_size_MHz": 20.3, "highest_NQR_line_MHz": 4.35}, "La2": {"Vzz_1e21_V_per_m2": 3.3, "asymmetry": 0.37, "isotope": "139La", "quadrupole_coupling_size_MHz": 16.4, "highest_NQR_line_MHz": 3.47}, "La3": {"Vzz_1e21_V_per_m2": 11.6, "asymmetry": 0.46, "isotope": "139La", "quadrupole_coupling_size_MHz": 58.0, "highest_NQR_line_MHz": 12.2}, "La4": {"Vzz_1e21_V_per_m2": 16.5, "asymmetry": 0.04, "isotope": "139La", "quadrupole_coupling_size_MHz": 82.4, "highest_NQR_line_MHz": 17.7}, "La5": {"Vzz_1e21_V_per_m2": -3.53, "asymmetry": 0.1, "isotope": "139La", "quadrupole_coupling_size_MHz": 17.6, "highest_NQR_line_MHz": 3.76}, "La6": {"Vzz_1e21_V_per_m2": 13.6, "asymmetry": 0.1, "isotope": "139La", "quadrupole_coupling_size_MHz": 67.8, "highest_NQR_line_MHz": 14.5}, "Ir1": {"Vzz_1e21_V_per_m2": -11.8, "asymmetry": 0.26, "Vzz_axis": "at 55° to its shortest bond (to La)", "isotope": "191Ir", "quadrupole_coupling_size_MHz": 233, "highest_NQR_line_MHz": 118}, "Ir2": {"Vzz_1e21_V_per_m2": 11.3, "asymmetry": 0.54, "Vzz_axis": "along b", "isotope": "191Ir", "quadrupole_coupling_size_MHz": 224, "highest_NQR_line_MHz": 117}, "Ir3": {"Vzz_1e21_V_per_m2": -24.5, "asymmetry": 0.0, "Vzz_axis": "at 88° to its shortest bond (to La)", "isotope": "191Ir", "quadrupole_coupling_size_MHz": 483, "highest_NQR_line_MHz": 242}, "Ge": {"Vzz_1e21_V_per_m2": -2.29, "asymmetry": 0.94, "isotope": "73Ge", "quadrupole_coupling_size_MHz": 10.8, "highest_NQR_line_MHz": 1.67}}}, "structure": {"cell": {"a": 11.823, "b": 4.307, "c": 12.205, "beta": 108.09}, "sites": [["La", "2e", 0.0397, 0.25, 0.3961], ["La", "2e", 0.1013, 0.25, 0.9386], ["La", "2e", 0.3769, 0.25, 0.5414], ["La", "2e", 0.5797, 0.25, 0.9072], ["La", "2e", 0.7072, 0.25, 0.2385], ["La", "2e", 0.7727, 0.25, 0.7359], ["Ir", "2e", 0.0553, 0.25, 0.166], ["Ir", "2e", 0.3425, 0.25, 0.9159], ["Ir", "2e", 0.8105, 0.25, 0.501], ["Ge", "2e", 0.4514, 0.25, 0.3061]], "relaxed_in": "r²SCAN", "starting_structure": "a calculated one from the Alexandria database"}, "ground_state": {"method": "r²SCAN", "program": "dft", "energy_above_hull_meV_per_atom": 14, "magnetic_order": "none"}, "notes_on_the_results": {"notes": ["By Löwdin's projections in the DFT code, Ir1's d orbitals hold 8.17 electrons, and dxy + dx²−y² − (dxz + dyz)/2 − dz² is −0.04, with z along the axis of Vzz; Ir2's d orbitals hold 8.14 electrons, and dxy + dx²−y² − (dxz + dyz)/2 − dz² is +0.01, with z along the axis of Vzz; Ir3's d orbitals hold 8.14 electrons, and dxy + dx²−y² − (dxz + dyz)/2 − dz² is 0.00, with z along the axis of Vzz. These counts move charge from anions to cations, so they compare only between sites with like neighbours, and to about 0.03 electron. A positive imbalance makes Vzz more positive, but uneven p orbitals, which aren't counted, often outweigh it.", "The gradient at Ir1, Ir2 and Ir3 is less sure than the known error says.", "At La1, La2, La3, La4, La5, La6 and Ge, a coarser mesh of k-points may change the gradient by up to a quarter, or by 0.04 × 10²¹ V/m² where it is small.", "Where the asymmetry is near 1, Vzz's sign and axis say little."]}, "run_times": {"this_property": ["r²SCAN single point with electric field gradients (20 atoms, 360 k-points): 2.8 min on 16 vCPUs (Intel Xeon).", "r²SCAN single point with electric field gradients on a coarser k-mesh as a check (20 atoms, 144 k-points): 80 s on 4 vCPUs (Intel Xeon).", "r²SCAN single point (20 atoms, 144 k-points): 59 s on 16 vCPUs (AMD EPYC).", "Together these used 66 vCPU-minutes."]}}